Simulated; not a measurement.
{"formula": "Tl4ErY3S8", "space_group": "R-3m", "property": "effective masses", "method": {"name": "r²SCAN+rVV10 without spin–orbit coupling or phonons, as the bare bands' conductivity masses, averaged over each edge's carriers at 300 K", "program": "Our DFT code and BoltzTraP2 26.3.1", "known_error": "We have no test with 4f electrons in the core, and in our tests against HSE06 with spin–orbit coupling, r²SCAN's mean masses were 8% off for the electrons of 12 semiconductors and 13% off for the holes of nine, which were mostly too light."}, "notes": ["A carrier's mass is the harmonic mean over directions.", "The distance to the next band is the least at one k-point, among the states within 0.1 eV of the edge.", "Spin–orbit coupling on its heavy atoms can change the masses markedly.", "Real 4f levels, which are left out, can lie within the gap, and then take the place of a band edge.", "The calculated cell is nearly 4 copies of a smaller one. That folds the bands, so the next band can be the same one, brought from another wavevector.", "The remaining notes are on the crystal's structure and ground state.", "Er is calculated as trivalent, with its 4f electrons held in the core, so their moment and levels are left out. Its PAW file is pslibrary's, regenerated with an added f projector that was set by agreement with VASP.", "The gap in r²SCAN+rVV10 is typically 20 to 30% too narrow, by our tests.", "With spin–orbit coupling a gap in r²SCAN+rVV10 is usually too narrow, so it needn't be nearer the real one than the gap without.", "The ground state's values with spin–orbit coupling are our DFT code's without it, plus the changes that VASP finds in r²SCAN, since our DFT code can't add it with our PAW files that hold 4f electrons in the core."], "caution": "The crystal's structure or ground state is in some doubt; see the notes after the results.", "values": {"electron_mass_mₑ": 0.93, "electron_masses_by_direction_mₑ": {"in the ab plane": 1.1, "along c": 0.67}, "electron_density_of_states_mass_mₑ": 1.7, "effective_density_of_conduction_states_at_300_K_per_cm3": 5.6e+19, "distance_to_the_next_conduction_band_eV": 0.0, "hole_mass_mₑ": 0.36, "hole_masses_by_direction_mₑ": {"in the ab plane": 0.61, "along c": 0.2}, "hole_density_of_states_mass_mₑ": 0.41, "effective_density_of_valence_states_at_300_K_per_cm3": 6.5e+18, "distance_to_the_next_valence_band_eV": 0.83}, "structure": {"cell": {"a": 7.964, "c": 22.375}, "sites": [["Tl", "3a", 0, 0, 0], ["Tl", "9e", 0.5, 0, 0], ["Er", "3b", 0, 0, 0.5], ["Y", "9d", 0.5, 0, 0.5], ["S", "6c", 0, 0, 0.2335], ["S", "18h", 0.1654, 0.8346, 0.5664]], "relaxed_in": "r²SCAN+rVV10", "starting_structure": "a calculated one from the Alexandria database"}, "ground_state": {"method": "r²SCAN+rVV10", "program": "our DFT code", "energy_above_hull_meV_per_atom": 0, "magnetic_order_without_4f_moments": "none"}, "notes_on_the_results": {"notes": ["Two bands meet at the conduction bottom, to within 5 meV.", "The remaining notes are on the crystal's structure and ground state.", "The ground state's band edges weren't searched for again with spin–orbit coupling, so its gap with that may be too wide."]}, "run_times": {"this_property": ["Our DFT code, r²SCAN+rVV10 single point with band energies, 6 runs (16 atoms, 25 k-points): from 8 s (bands at 24 k-points) to 34 s (bands at 320 k-points) on 16 vCPUs (Intel Xeon), summing to 1.9 min.", "BoltzTraP2, band interpolation and Boltzmann transport (16 atoms, 7 bands, 257 irreducible k-points): 13 s on 4 vCPUs (AMD EPYC).", "Together these used 31 vCPU-minutes."]}}